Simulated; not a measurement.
{"formula": "BaAlSn", "space_group": "P-6m2", "property": "orbital make-up of the electronic states", "method": {"name": "r²SCAN, with Löwdin's projections of the states", "program": "our DFT code", "known_error": "In our tests on 61 crystals, our DFT code and VASP agreed within 0.05 eV on a centre and 1 point on a share nine times in ten, but another choice of orbitals often changes a share by 10 to 60% of itself, and typically moves a centre by 0.1 eV, or by 0.3 for an early metal's d and 0.7 for a metal's p."}, "notes": ["Our DFT code projects the states on free atoms' orbitals, made orthogonal by Löwdin's method, and our own script averages over energy, so counts and shares are approximate.", "A shell's centre is the mean energy of the middle 80% of its filled states, over all its element's atoms, and its marks are the means around their 10% and 90% points. Its count includes its share of the bonds, so a formally empty shell has one too.", "Energies are from the Fermi level, and states are counted down to −17 eV. A shell may have gaps between its marks, so its centre is a mean and needn't be a level. Weight in a distant band can pull a mark far out, and the centre too.", "Densities of states are of both spins, and are converged to about 5%, except beside narrow peaks and in dips. Those at the Fermi level are averaged over about 0.1 eV, so beside a steep edge they take in its tail.", "The rest of the states lies in shells that aren't named, such as most elements' outer s, or in no orbital, as between the atoms. Most metals' empty p shells aren't projected on, so their neighbours' counts and shares take in part of that weight.", "The empty d shell of Ba is projected on for the shares, and not for the counts.", "The d shell of Ba is wide enough to take in part of the neighbours' states, so its weight at the Fermi level can be too high.", "These states are calculated without spin–orbit coupling, which would split Ba 5p and Sn 5p."], "structure": {"cell": {"a": 4.646, "c": 5.225}, "sites": [["Ba", "1a", 0, 0, 0], ["Al", "1d", "1/3", "2/3", 0.5], ["Sn", "1f", "2/3", "1/3", 0.5]], "relaxed_in": "r²SCAN", "starting_structure": "a calculated one from the Materials Project"}, "values": {"filled_shells": {"Ba 5p": {"electrons_per_atom": 6.0, "centre_eV": -13.99, "lower_mark_eV": -14.1, "upper_mark_eV": -13.7}, "Al 3p": {"electrons_per_atom": 2.6, "centre_eV": -2.75, "lower_mark_eV": -8.4, "upper_mark_eV": -0.4}, "Sn 5s": {"electrons_per_atom": 1.3, "centre_eV": -8.09, "lower_mark_eV": -9.0, "upper_mark_eV": -4.8}, "Sn 5p": {"electrons_per_atom": 3.4, "centre_eV": -2.62, "lower_mark_eV": -5.7, "upper_mark_eV": -1.2}}, "states_at_the_fermi_level_per_eV_per_atom": 0.45, "mean_states_per_eV_per_atom_in_ranges_from_the_fermi_level": {"−1.5 to 0 eV": 0.37, "−0.3 to 0 eV": 0.49, "0 to 0.3 eV": 0.46, "0 to 1.5 eV": 0.53}, "shares_at_the_fermi_level_percent": {"Ba 5d": 53, "Al 3p": 26, "Sn 5p": 13, "Sn 5s": 2, "the rest": 6}, "states_at_the_fermi_level_per_eV_per_atom_of_its_element": {"Ba 5d": 0.71, "Al 3p": 0.35, "Sn 5s": 0.022, "Sn 5p": 0.18}}, "ground_state": {"method": "r²SCAN", "program": "our DFT code", "energy_above_hull_meV_per_atom": 15, "magnetic_order": "none"}, "notes_on_the_results": {"notes": ["Within 1.5 eV of the Fermi level the density of states, per eV and atom and averaged over about 0.1 eV, is highest (1.17) at the lower end of that range. Within 1.5 eV of the Fermi level it is lowest (0.008) at −0.95 eV.", "The remaining notes are on the crystal's structure and ground state.", "Another structure of this formula, one from Alexandria in space group P6_3/mmc, lies 5 meV per atom below the crystal."]}, "run_times": {"this_property": ["Our DFT code, r²SCAN single point with density of states, 2 runs (3 atoms, 567 k-points, 3,328-point k-mesh for the density of states): 18 to 20 s each on 4 vCPUs (AMD EPYC).", "Of these, the runs added for the analysis of the shells (methods run: r²SCAN) used 80 vCPU-seconds.", "Of these, the runs added for the analysis of the Fermi level (methods run: r²SCAN) used 72 vCPU-seconds.", "A calculation may also rest on runs that weren't added for it."]}}